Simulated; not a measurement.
{"formula": "Tl3ThSb3Se8", "space_group": "R-3m", "property": "electric field gradients and quadrupole couplings", "method": {"name": "r²SCAN+rVV10", "program": "dft", "known_error": "In our tests on 74 crystals, 83 quadrupole couplings of various elements lay typically 10% from the measured ones, and within 25% four times in five, though small ones can be far off."}, "notes": ["The gradients are for atoms at rest. Vzz is the tensor's principal value of largest size. A coupling is the size of eQVzz/h, for the isotope's tabulated quadrupole moment Q (Stone, IAEA, INDC(NDS)-0833, 2021). A site's number counts its element's sites in the structure's order.", "Spin–orbit coupling is left out, which can move the gradients at and beside Tl, Th and Sb. In our tests it moved some heavy elements' by next to nothing, and Bi's in Bi₂Se₃ by over half.", "We haven't compared a gradient at Tl and Th with measurement, so the known error doesn't cover it.", "The remaining notes are on the crystal's structure and ground state.", "The ground state's two gaps alone don't show whether spin–orbit coupling has inverted the bands.", "With spin–orbit coupling a gap in r²SCAN+rVV10 is usually too narrow, unless the bands are inverted, so it needn't be nearer the real one than the gap without."], "caution": "The crystal's structure or ground state is in some doubt; see the notes after the results.", "structure": {"cell": {"a": 8.338, "c": 22.558}, "sites": [["Tl", "9d", 0.5, 0, 0.5], ["Th", "3a", 0, 0, 0], ["Sb", "9e", 0.5, 0, 0], ["Se", "6c", 0, 0, 0.2622], ["Se", "18h", 0.1643, 0.8357, 0.5953]], "relaxed_in": "r²SCAN+rVV10", "starting_structure": "a calculated one from the Alexandria database"}, "values": {"sites": {"Tl": {"Vzz_1e21_V_per_m2": -6.8, "asymmetry": 0.06}, "Th": {"Vzz_1e21_V_per_m2": 10.1, "asymmetry": 0.0, "isotope": "229Th", "quadrupole_coupling_size_MHz": 762, "highest_NQR_line_MHz": 229}, "Sb": {"Vzz_1e21_V_per_m2": 2.74, "asymmetry": 0.16, "Vzz_axis": "at right angles to c", "isotope": "121Sb", "quadrupole_coupling_size_MHz": 35.9, "highest_NQR_line_MHz": 10.7}, "Se1": {"Vzz_1e21_V_per_m2": -0.86, "asymmetry": 0.0}, "Se2": {"Vzz_1e21_V_per_m2": -21.4, "asymmetry": 0.04}}}, "ground_state": {"method": "r²SCAN+rVV10", "program": "dft", "energy_above_hull_meV_per_atom": 33, "magnetic_order": "none"}, "notes_on_the_results": {"notes": ["By Löwdin's projections, Sb's p orbital along the axis of Vzz holds 0.78 electrons, and the two across it 0.80 each on average. These counts move charge from anions to cations, so they compare only between sites with like neighbours, and to about 0.03 electron. In our tests an imbalance of under 0.2 electron followed the gradient poorly.", "The remaining notes are on the crystal's structure and ground state.", "In r²SCAN+rVV10, a gap as narrow as this crystal's is often half the real one, or less."]}, "run_times": {"this_property": ["r²SCAN+rVV10 single point with electric field gradients (15 atoms, 108 k-points): 43 s on 4 vCPUs (Intel Xeon).", "r²SCAN+rVV10 single point (15 atoms, 108 k-points): 82 s on 4 vCPUs (Intel Xeon).", "Together these used 8.3 vCPU-minutes."]}}